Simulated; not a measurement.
{"formula": "ZnAl2O4", "space_group": "Fd-3m", "property": "point defect", "of": {"defect": "Mn on Zn's site"}, "method": {"name": "r²SCAN supercell at one k-point, searched from several starting structures in PBEsol, corrected for its size, and set against HSE06's band edges, with the energies of the states that are stable or nearly so from a larger supercell of 182 atoms", "program": "VASP 6.6.1, with our DFT code for the band edges and the permittivity, and pydefect 0.10.1 for the correction", "known_error": "Twenty-nine levels of Ti to Cu, nearly all in tetrahedral semiconductors, were 0.2 eV from measured ones on average, but both in gaps of over 3.5 eV were 0.8 too high; formation energies were 0.5 eV off for Schottky and Frenkel pairs, nearly all in halides, and a like calculation of neutral oxygen vacancies was 0.8 eV off; those tests had no larger supercell."}, "notes": ["Where Mn has a partly filled d or f shell, its levels are less sure, since r²SCAN misplaces such a shell.", "The remaining notes are on the crystal's structure and ground state.", "The gap in r²SCAN is typically 20 to 30% too narrow, by our tests."], "caution": "Some of these results are doubtful; see the notes after them.", "structure": {"origin_choice": 2, "cell": {"a": 8.079}, "sites": [["Zn", "8a", 0.125, 0.125, 0.125], ["Al", "16d", 0.5, 0.5, 0.5], ["O", "32e", 0.2641, 0.2641, 0.2641]], "relaxed_in": "r²SCAN", "starting_structure": "a measured one from the Crystallography Open Database"}, "values": {"host_band_gap_eV": 5.99, "stable_charges": [3, 2, 1, 0], "transition_levels": [{"charges": "+3/+2", "above_valence_band_eV": 0.5, "below_conduction_band_eV": 5.48}, {"charges": "+2/+1", "above_valence_band_eV": 0.98, "below_conduction_band_eV": 5.0}, {"charges": "+1/0", "above_valence_band_eV": 1.98, "below_conduction_band_eV": 4.01}], "formation_energy_with_fermi_level_at_valence_band_top_eV": {"+3": -3.44, "+2": -2.93, "+1": -1.95, "0": 0.03}, "formation_energy_with_fermi_level_in_mid_gap_eV": 0.03, "growth_for_these_energies": {"favours_the_defect": "most", "chemical_potentials_from_elements_at_0_K_eV": {"Mn": -1.4, "Zn": -1.14}, "in_equilibrium_with": ["solid MnAl₂O₄ from the Materials Project"]}, "unpaired_electrons": {"+3": 2, "+2": 3, "+1": 4, "0": 5}, "capture_of_a_carrier": {"charge_before": 1, "captures": "electron", "zero_phonon_line_eV": 4.01, "relaxation_energy_eV": 1.27, "mean_phonon_energy_meV": 85, "huang_rhys_factor": 15.0, "classical_barrier_to_nonradiative_capture_eV": 1.47, "emission_peak_if_radiative_eV": 2.73, "emission_width_at_300_K_eV": 0.8}}, "ground_state": {"method": "r²SCAN", "program": "our DFT code", "energy_above_hull_meV_per_atom": 0, "magnetic_order": "none"}, "notes_on_the_results": {"notes": ["Charges from +3 to −1 were calculated, in a supercell of 84 atoms whose images lie 9.9 Å apart. There, at one mean-value k-point, away from Γ, VASP relaxed 27 defect structures with PBEsol, and then, with r²SCAN, the best at each charge that the defect held. A relaxation stops, often at its first step in the second functional, once it is predicted to gain under 4 meV more in the first or 8 meV in the second, and that gain is counted. One that runs out of steps may have up to 50 meV left. The size correction (after Kumagai and Oba) uses a static permittivity of 8.6.", "Aligned by the mean electrostatic potential, HSE06's valence-band top lies 0.95 eV below r²SCAN's, and its conduction-band bottom 0.25 eV above r²SCAN's, whose gap is 4.79 eV with the supercell's settings. Unless it is said below, a deep level stays put while those edges move, so its depth changes by that edge's shift.", "With r²SCAN, VASP also relaxed the states that are stable or nearly so in a larger supercell, of 182 atoms whose images lie 12.8 Å apart, and corrected them likewise. That changed their energies by 0.00 eV at +3, −0.02 eV at +2, −0.02 eV at +1 and −0.01 eV at 0. The results include those changes, while the structures, the relaxation that follows a capture and any other state's energy are the first cell's. Counting from the valence-band top, the first cell alone gave (+3/+2) at 0.52 eV; (+2/+1) at 0.98 eV; (+1/0) at 1.96 eV.", "At a charge of +3, with two unpaired electrons and 92% of the atoms' spin on one Mn, it has 4 O at 1.73 Å, where Zn had 4 O at 1.95 Å. At a charge of +2, with three unpaired electrons and 95% of the atoms' spin on one Mn, it has 4 O at 1.81 Å, where Zn had 4 O at 1.95 Å. At a charge of +1, with four unpaired electrons and 96% of the atoms' spin on one Mn, it has 4 O at 1.90 Å, where Zn had 4 O at 1.95 Å. At a charge of 0, with five unpaired electrons and 95% of the atoms' spin on one Mn, it has 4 O at 1.98 Å, where Zn had 4 O at 1.95 Å.", "At a charge of +1 the defect can capture an electron from the conduction-band bottom, which frees 4.01 eV. The atoms then move, by 1.3 amu^½ Å in mass-weighted distance, and give 1.27 eV to phonons, so the emission peaks at 2.73 eV. Of that relaxation, 0.41 eV is the correction for the cell's size, mostly for the ions' polarisation beyond it. The motion and its forces are only those within the cell. By the forces that set off that motion, the phonons' mean energy is 85 meV, and so the Huang–Rhys factor is 15. That makes the band 0.77 eV wide at half its height in the cold, and 0.80 eV at 300 K. The two states' parabolas cross 1.5 eV up, which is the classical barrier to capture without light. Any error in HSE06's gap passes into these energies. Stiff modes rule the phonons' mean energy, so the Huang–Rhys factor is a lower bound. This isn't the light of a transition within Mn's own d or f shells, which wasn't calculated. In our tests in GaN, this method's emission peaks were 0.15 to 0.9 eV too low.", "With the Fermi level at the valence-band top, the formation energy is 8.93 eV at a charge of −1. By these runs that charge is never stable, and in a larger cell the defect may not keep it.", "O₂ is taken as no richer than at 1000 K and 1 bar, and all else is at 0 K. Elemental Mn is taken as antiferromagnetic, body-centred cubic δ-Mn. That came out below α-Mn, the real form at room temperature, in the collinear magnetic orders that we calculated. With the Fermi level less than 1.95 eV above the valence-band top its energy is below zero, so it would form until it had pushed the Fermi level back.", "The size correction reaches 2.2 eV in the first supercell, so the energy at a charge of +3 is less sure. The level (+3/+2) lies inside r²SCAN's own valence band, and would leave the gap if it moved with that edge to HSE06's. Only the nearest neighbours are listed, so longer bonds may be left out. HSE06 often makes so wide a gap too narrow, by a few tenths of an eV or, in the widest, by over 2 eV, so levels may lie further from one edge or both than is given, and one just inside the true gap may be missed. The edges' error also passes into the formation energies of charged states, and of those with a shallow or localised carrier."]}, "run_times": {"this_property": ["Our DFT code, r²SCAN single point (14 atoms, 4×4×4 k-mesh): 7 s on 4 vCPUs (Intel Xeon Platinum 8488C).", "Our DFT code, HSE06 single point (14 atoms, 4×4×4 k-mesh): 12 s on 16 vCPUs (AMD EPYC).", "Our DFT code, r²SCAN single point with band energies (14 atoms, 5×5×5 k-mesh, bands at 4 k-points): 7 s on 4 vCPUs (AMD EPYC).", "Our DFT code, r²SCAN DFPT Γ-point phonons, permittivity and Born charges with their ground state (14 atoms, 4×4×4 k-mesh, further k-points of its own for the field's response): 27 s on 4 vCPUs (Intel Xeon 6975P-C).", "pydefect, finite-size charge corrections, 32 runs: 2 to 5 s each on 4 vCPUs, summing to 75 s.", "Its runs, timed or not, include those on the perfect crystal, and any on an element, but not those behind its hull of competing phases."]}}